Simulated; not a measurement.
{"formula": "HfTa3Ni2", "space_group": "Fmm2", "property": "relaxed structure and formation energy", "method": {"name": "r²SCAN", "program": "our DFT code", "known_error": "On alloys and other crystals with few anions or none in our tests, it missed measured formation enthalpies by 0.05 eV per atom and volumes by 1.5% on average. Its competing phases and elements may have used any of our builds. Put on one zero, their energies agreed within 0.13 meV per atom in nine of ten, but about one magnetic run in fifty ended in another state."}, "notes": ["A learned potential took the relaxation's first steps, and DFT finished it. No distortion of lower symmetry was looked for, except any that an order of spins or orbitals brings, so the crystal may be unstable against one.", "The values with spin–orbit coupling rest on a further run, with no atom moved. All the others leave it out. In our tests on six compounds, our DFT code and VASP differed by 0.01 eV per atom on average in the coupling's effect on the formation energy.", "The hull is built from a list of measured and predicted phases of these elements, in the same method. Most of those were relaxed by a learned potential and then loosely by DFT, which in a few left the potential's cell as it was.", "In our tests the cohesive energies of 22 transition metals missed by 0.4 eV per atom on average, and a compound carries its elements' errors in proportion.", "The states at the Fermi level are averaged over about 0.1 eV.", "A label such as Ta1 counts that element's sites, in the structure's order.", "The formation energy is relative to hcp Hf, bcc Ta and ferromagnetic fcc Ni.", "Our list of phases has no other structure of this formula, so none was compared."], "values": {"formation_energy_eV_per_atom": -0.25, "energy_above_hull_meV_per_atom": 45, "cohesive_energy_eV_per_atom": 6.84, "band_gap_eV": 0.0, "states_at_fermi_level_per_eV_per_atom": 0.99, "unenhanced_sommerfeld_coefficient_mJ_per_K2_per_mol_of_atoms": 2.34, "density_g_per_cm3": 14.59, "volume_Å3_per_atom": 15.9, "magnetic_order": "none", "formation_energy_with_spin_orbit_eV_per_atom": -0.26, "band_gap_with_spin_orbit_eV": 0.0, "states_at_fermi_level_with_spin_orbit_per_eV_per_atom": 0.93, "dimensions_of_bonding": 3, "is_polar": true, "nearest_neighbours_Å": {"Ni–Ni": 2.45, "Ta–Ni": 2.64, "Hf–Ni": 2.65}, "neighbours": {"Hf": "4 Ni at 2.65 Å and 11 Ta at 2.81 to 3.32 Å", "Ta1": "4 Ni at 2.64 Å, 3 Hf (1 at 2.81 and 2 at 2.93 Å) and 8 Ta (4 at 3.16, 2 at 3.31 and 2 at 3.33 Å)", "Ta2": "4 Ni (2 at 2.64 and 2 at 2.66 Å), 7 Ta at 2.81 to 3.33 Å and 4 Hf (2 at 3.16, 1 at 3.31 and 1 at 3.32 Å)", "Ni": "2 Ni at 2.45 Å, 6 Ta (4 at 2.64 and 2 at 2.66 Å) and 2 Hf at 2.65 Å"}, "lowest_mixture_of_other_formulas": [{"formula": "Ta2Ni", "space_group": "I4/mcm", "share_of_atoms": 0.5, "formation_energy_eV_per_atom": -0.253, "structure_is_from": "the Materials Project"}, {"formula": "HfNi", "space_group": "Cmcm", "share_of_atoms": 0.333, "formation_energy_eV_per_atom": -0.5, "structure_is_from": "the Materials Project"}, {"formula": "Ta", "space_group": "P-42_1m", "share_of_atoms": 0.167, "formation_energy_eV_per_atom": -0.01, "lies_below_the_elements_reference": true, "structure_is_from": "the Materials Project"}], "energy_above_that_mixture_meV_per_atom": 45}, "structure": {"cell": {"a": 4.904, "b": 8.81, "c": 8.834}, "sites": [["Hf", "4a", 0, 0, 0], ["Ta", "4a", 0, 0, 0.3183], ["Ta", "8c", 0, 0.1596, 0.6594], ["Ni", "8b", 0.25, 0.25, 0.4079]], "relaxed_in": "r²SCAN", "before_relaxation": {"source": "a calculated one from the Open Quantum Materials Database", "space_group": "Fmm2", "cell": {"a": 4.919, "b": 8.845, "c": 8.89}, "sites": [["Hf", "4a", 0, 0, 0], ["Ta", "4a", 0, 0, 0.318], ["Ta", "8c", 0, 0.1591, 0.6593], ["Ni", "8b", 0.25, 0.25, 0.408]]}}, "notes_on_the_results": {"notes": ["No lower state came from starting with parallel or opposed spins."]}, "run_times": {"relaxation_and_ground_state": ["The learned potential PET-OMat, first guess at the structure, which DFT may not use (6 atoms): 9 s on 4 vCPUs (AMD EPYC).", "Our DFT code, r²SCAN single point, 17 runs: from 10 s (6 atoms, 360 k-points, light settings) to 39 s (12 atoms, 160 k-points, spin-polarised, light settings) on 4 vCPUs, summing to 6.3 min.", "Our DFT code, r²SCAN single point, 2 runs (spin-polarised, light settings): 16 s (6 atoms, 7×7×7 k-mesh) and 22 s (12 atoms, 180 k-points) on 16 vCPUs (AMD EPYC).", "Our DFT code, r²SCAN relaxation (6 atoms, 8×8×8 k-mesh, 7 steps): 15 s on 16 vCPUs (AMD EPYC).", "Our DFT code, r²SCAN single point with band energies (6 atoms, 8×8×8 k-mesh, bands at 428 k-points): 45 s on 16 vCPUs (Intel Xeon).", "Our DFT code, r²SCAN single point with density of states (6 atoms, 6×6×6 k-mesh, 12×12×12 k-mesh for the density of states): 24 s on 4 vCPUs (AMD EPYC).", "Our DFT code, r²SCAN+SOC single point with density of states (6 atoms, 6×6×6 k-mesh, 12×12×12 k-mesh for the density of states): 27 s on 16 vCPUs (AMD EPYC).", "Together these used 61 vCPU-minutes."]}}